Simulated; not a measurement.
{"formula": "Tl6SCl4", "space_group": "P4/mnc", "property": "lattice thermal conductivity", "of": {"temperature_K": 600}, "method": {"name": "the phonons' Boltzmann equation with three-phonon, four-phonon and isotope scattering, and wave-like tunnelling between branches, on forces from r²SCAN+rVV10", "program": "The DFT code, phono3py 4.13 and FourPhonon 1.3, with our own scripts for the force constants", "known_error": "In our tests near 300 K, some in PBEsol, crystals that were too anharmonic for this method or had imaginary modes came out at 0.3 to 4 times the measured value."}, "notes": ["The crystal is taken as perfectly ordered, and any mixing of its elements on one kind of site, as in a solid solution, would usually lower the conductivity, and greatly if their masses differ widely.", "An element's sites are numbered in the order in which the structure lists them.", "Wavevectors q are in the reciprocal axes of the conventional cell.", "The vibrations are calculated without spin–orbit coupling, which can shift them with such heavy atoms.", "The remaining notes are on the crystal's structure and ground state.", "Without spin–orbit coupling, the gap in r²SCAN+rVV10 of a halide of Tl or Pb is typically about 10% too narrow.", "With spin–orbit coupling a gap in r²SCAN+rVV10 is usually too narrow, so it needn't be nearer the real one than the gap without."], "caution": "Some of these results are doubtful; see the notes after them.", "structure": {"cell": {"a": 8.311, "c": 9.167}, "sites": [["Tl", "4e", 0, 0, 0.3069], ["Tl", "8h", 0.1223, 0.328, 0], ["S", "2a", 0, 0, 0], ["Cl", "8g", 0.1635, 0.6635, 0.25]], "relaxed_in": "r²SCAN+rVV10", "starting_structure": "a calculated one from the Materials Project"}, "values": {"conductivity_W_per_m_K": null}, "ground_state": {"method": "r²SCAN+rVV10", "program": "dft", "energy_above_hull_meV_per_atom": 0, "magnetic_order": "none"}, "notes_on_the_results": {"notes": ["The conductivity isn't settled, since in displacements as large as thermal motion's at 600 K the cubic forces are 43.1% of the harmonic ones, and we trust force constants of the lattice at rest only up to 30%. The fitted force constants give no imaginary phonon.", "Its phonons' widths are on average 37.3% of their frequencies, counting none as over 100%, where we trust this perturbation theory only up to 8%. Without four-phonon scattering, whose calculated rates are unsure once they are so high, the mean width would be 21.7%. The solution itself came to 0.24 W/(m K), as a mean over directions. That and the figures below may be far off, and count as no values. In our tests, crystals that were too anharmonic mostly came out at 0.4 to 0.9 times their measured conductivities, but CuI at 4 times. The force constants were fitted to the forces in 62 randomly displaced supercells, with Born charges found by perturbation theory with r²SCAN.", "By direction, the solution came to 0.24 W/(m K) in the plane of a and b, and 0.26 along c.", "The heat capacity is 1.43 MJ/(m³ K). In displacements as large as classical thermal motion's, the cubic forces are 43% of the harmonic ones. The strongest bonds set that figure, which says little of a loosely held atom. Over all the modes, most of which carry little heat, the phonons' widths are on average 37.3% of their frequencies, and would be 21.7% without four-phonon scattering. Four-phonon collisions make 41% of the scattering of those that carry the heat.", "Half of the heat is carried by phonons below 32 cm⁻¹, and nine tenths below 225, in a spectrum that reaches 246 and whose widest gap runs from 157 to 184. Half is carried by free paths of over 0.58 nm, in modes that hold 4.0% of the heat capacity. Half is carried by phonons that are faster than 1.0 km/s, and half by those that live longer than 0.80 ps. These medians follow whichever modes still carry the heat, so more scattering can raise them.", "By frequency, in steps of 25 cm⁻¹ from zero, the shares of the heat are 46, 15, 6, 3, 5, 3, 0, 3, 9 and 10%. By branch, counted from the lowest at each wavevector, the first 6 carry 13, 17, 9, 4, 4 and 0%, and the other 60 together 52%.", "These are the 8 modes with the largest shares of the heat on this mesh of 343 wavevectors, each with its number of equivalent wavevectors, its frequency, speed and lifetime, and their joint share: branch 2 at q = (1/7, 0, 0), ×4, 8 cm⁻¹, 1.3 km/s, 12 ps, 4.5%; branch 3 at q = (1/7, 0, 0), ×4, 12 cm⁻¹, 2.0 km/s, 3.9 ps, 3.3%; branch 2 at q = (1/7, 0, 1/7), ×8, 9 cm⁻¹, 1.2 km/s, 6.3 ps, 3.0%; branch 4 at q = (1/7, 1/7, 0), ×4, 18 cm⁻¹, 2.0 km/s, 2.9 ps, 2.0%; branch 1 at q = (1/7, 0, 1/7), ×8, 9 cm⁻¹, 1.2 km/s, 3.8 ps, 1.9%; branch 3 at q = (0, 0, 1/7), ×2, 13 cm⁻¹, 2.5 km/s, 2.9 ps, 1.7%; branch 1 at q = (1/7, 0, 0), ×4, 6 cm⁻¹, 1.0 km/s, 6.6 ps, 1.5%; branch 5 at q = (1/7, 1/7, 1/7), ×8, 21 cm⁻¹, 1.7 km/s, 1.6 ps, 1.4%. The modes nearest Γ also stand for the longer waves that the mesh misses, so their shares, and those of the lowest frequencies, depend on the mesh. The four-phonon rates are sampled at random, so the lifetime and share of a mode that is scattered mostly that way can be far off.", "It would be 24% higher without four-phonon scattering, the same with one isotope of each element, and the same by relaxation times, which treat every collision as resisting the flow. Tunnelling between modes gives 71% of it, or 0.17 W/(m K), which is left out of the shares of the heat above. Our own correction for the longest sound waves, which phono3py's mesh samples poorly, gives 3% of the conductivity. In grains of 100 nm, whose walls scatter every phonon, it is 0.24 W/(m K), or 100% as much. That includes 0.17 W/(m K) of tunnelling, which was calculated again with the walls' scattering added to the modes' widths. Of the heat in those grains, tunnelling aside, half is carried below 35 cm⁻¹ and nine tenths below 225, and the lowest three branches carry 38%. With tunnelling, the conductivity within such a grain is 0.24 W/(m K) along a, 0.24 along b and 0.25 along c. Tunnelling isn't calculated again for the mean values without four-phonon scattering and with one isotope of each element, but is held at 0.17 W/(m K).", "By the fitted force constants, the lowest optical mode at Γ is 16 cm⁻¹, with 90% of its kinetic energy on Tl (66% on Tl1 and 24% on Tl2); and the lowest mode of the waves that double the cell, at M, is 11 cm⁻¹, with 86% of its kinetic energy on Tl (61% on Tl1 and 26% on Tl2) and 14% on Cl. Under 40 cm⁻¹ the fit can be off by tens of cm⁻¹, and can hide a weak instability. A mode can be low because its atoms are heavy, so these shares needn't show which atom is held most loosely.", "At 600 K its phonons are strongly damped. Heat then also shifts their frequencies, which is left out, and can change the value by a third or more.", "A separate calculation of its harmonic spectrum, by frozen waves, found no imaginary mode at its own wavevectors."]}, "run_times": {"this_property": ["Drawing of randomly displaced supercells: 1 s on 4 vCPUs (AMD EPYC).", "r²SCAN+rVV10 single point, 66 runs: from 12 s (88 atoms, 2 k-points) to 57 s (110 atoms, 2×2×2 k-mesh) on 16 vCPUs (AMD EPYC), summing to 26 min.", "r²SCAN DFPT permittivity and Born charges with their ground state (22 atoms, 36 k-points, 5×5×5 k-mesh for the density and further k-points of its own for the field's response): 1.8 min on 16 vCPUs (AMD EPYC).", "phono3py and FourPhonon, phonon Boltzmann transport with three-phonon scattering and randomly sampled four-phonon processes, after a fit of force constants to given forces (22 atoms, 343 three-phonon q-points): 3.6 min on 16 vCPUs (AMD EPYC).", "Together these used 8.2 vCPU-hours."]}}